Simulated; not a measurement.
{"formula": "Tb2Fe17N3", "space_group": "R-3m", "property": "relaxed structure and formation energy", "method": {"name": "r²SCAN", "program": "our DFT code", "known_error": "On magnetic metals in our tests, it missed measured formation enthalpies by 0.08 eV per atom and volumes by 2% on average. Its competing phases and elements may have used any of our builds. Put on one zero, their energies agreed within 0.13 meV per atom in nine of ten, but about one magnetic run in fifty ended in another state."}, "notes": ["A learned potential took the relaxation's first steps, and DFT finished it. No distortion of lower symmetry was looked for, except any that an order of spins or orbitals brings, so the crystal may be unstable against one.", "The hull is built from a list of measured and predicted phases of these elements, in the same method. Most of those were relaxed by a learned potential and then loosely by DFT, which in a few left the potential's cell as it was.", "The states at the Fermi level are averaged over about 0.1 eV.", "A label such as Fe1 counts that element's sites, in the structure's order.", "Our list of phases has no other structure of this formula, so none was compared.", "Tb is calculated as trivalent, with its 4f electrons held in the core, so their moment and levels are left out. Its PAW file is pslibrary's, regenerated with an added f projector that was set by agreement with VASP.", "Holding 4f in the core leaves false steps in formation energy from one lanthanide to the next. The energy above the hull mostly cancels these steps. A frozen 4f shell overstates the lanthanides' contraction.", "r²SCAN can give a metal moments that are too large, or that the real one lacks, and can choose the wrong order.", "r²SCAN puts the magnetic metals Cr, Fe and Co too low in energy beside many of their compounds, so this crystal's energy above the hull may be too high."], "structure": {"cell": {"a": 8.689, "c": 12.59}, "sites": [["Tb", "6c", 0, 0, 0.3409], ["Fe", "6c", 0, 0, 0.0959], ["Fe", "9d", 0.5, 0, 0.5], ["Fe", "18f", 0.2828, 0, 0], ["Fe", "18h", 0.1626, 0.8374, 0.18], ["N", "9e", 0.5, 0, 0]], "relaxed_in": "r²SCAN", "before_relaxation": {"source": "a calculated one from the Materials Project", "space_group": "R-3m", "cell": {"a": 8.626, "c": 12.583}, "sites": [["Tb", "6c", 0, 0, 0.3413], ["Fe", "6c", 0, 0, 0.0951], ["Fe", "9d", 0.5, 0, 0.5], ["Fe", "18f", 0.2821, 0, 0], ["Fe", "18h", 0.1621, 0.8379, 0.1808], ["N", "9e", 0.5, 0, 0]]}}, "values": {"formation_energy_eV_per_atom": -0.271, "energy_above_hull_meV_per_atom": 111, "band_gap_eV": 0.0, "states_at_fermi_level_per_eV_per_atom": 0.41, "unenhanced_sommerfeld_coefficient_mJ_per_K2_per_mol_of_atoms": 0.97, "density_g_per_cm3": 7.92, "volume_Å3_per_atom": 12.47, "magnetic_order_without_4f_moments": "ferromagnetic", "kind_of_order_is_decided_in_this_method": true, "net_moment_without_4f_moments_μB_per_formula_unit": 44.35, "dimensions_of_bonding": 3, "is_polar": false, "nearest_neighbours_Å": {"Fe–N": 1.89, "Fe–Fe": 2.41, "Tb–N": 2.51}, "neighbours": {"Tb": "3 N at 2.51 Å and 19 Fe at 3.08 to 3.36 Å", "Fe1": "13 Fe at 2.41 to 2.74 Å and 1 Tb at 3.08 Å", "Fe2": "10 Fe (4 at 2.46, 4 at 2.48 and 2 at 2.66 Å) and 2 Tb at 3.33 Å", "Fe3": "1 N at 1.89 Å, 10 Fe at 2.46 to 2.74 Å and 2 Tb at 3.14 Å", "Fe4": "1 N at 1.93 Å, 9 Fe at 2.48 to 2.70 Å and 2 Tb at 3.16 and 3.18 Å", "N": "4 Fe (2 at 1.89 and 2 at 1.93 Å) and 2 Tb at 2.51 Å [NFe₄Tb₂ octahedron]"}, "lowest_mixture_of_other_formulas": [{"formula": "Fe", "share_of_atoms": 0.727}, {"formula": "Tb2FeN3", "space_group": "Immm", "share_of_atoms": 0.273, "formation_energy_eV_per_atom": -1.403, "structure_is_from": "our own calculations"}], "energy_above_that_mixture_meV_per_atom": 111}, "notes_on_the_results": {"notes": ["Through its 3 N, Tb shares corners with 3 Tb (Tb–N–Tb 180°). That count leaves out Fe.", "The formation energy is relative to hcp Tb (taken without spin, though weak 5d moments would lower that metal by about 20 meV per atom in r²SCAN with 4f frozen), ferromagnetic bcc Fe and N₂ molecules.", "The relaxed crystal is itself among the listed phases, one from the Materials Project, and the Materials Project or the COD lists a sample in its space group."]}, "run_times": {"relaxation_and_ground_state": ["The learned potential PET-OMat, first guess at the structure, which DFT may not use (22 atoms): 9 s on 4 vCPUs (AMD EPYC).", "Our DFT code, r²SCAN single point, 2 runs (22 atoms): 20 s (175 k-points, light settings) and 25 s (50 k-points, spin-polarised) on 4 vCPUs (AMD EPYC).", "Our DFT code, r²SCAN single point, 14 runs (spin-polarised): from 12 s to 84 s (both of those: 22 atoms, 175 k-points, light settings) on 16 vCPUs (AMD EPYC), summing to 6.3 min.", "Our DFT code, r²SCAN relaxation, 2 runs (22 atoms, 175 k-points, spin-polarised): 17 s (5 steps) and 32 s (6 steps) on 16 vCPUs (AMD EPYC).", "Our DFT code, r²SCAN single point, 5 runs (22 atoms, spin-polarised): from 34 s to 10 min (both of those: 175 k-points, light settings) on 16 vCPUs (AMD EPYC), summing to 14 min.", "Our DFT code, r²SCAN relaxation, 2 runs (22 atoms, 175 k-points, spin-polarised, 7 steps): 3.6 to 4.0 min each on 16 vCPUs (AMD EPYC).", "Our DFT code, r²SCAN single point with band energies (22 atoms, 400 k-points, bands at 98 k-points, spin-polarised): 51 s on 16 vCPUs (AMD EPYC).", "Together these used 7.9 vCPU-hours."]}}